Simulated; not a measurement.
{"formula": "NbIrSn", "space_group": "F-43m", "property": "pair of antisites", "of": {"defect": "Nb and Sn on each other's sites", "charge": 0}, "method": {"name": "r²SCAN supercell, relaxed in a fixed cell", "program": "dft", "known_error": "It wasn't checked against measurement; in our tests larger cells changed it by up to 0.52 eV, and may change it by more where the two atoms aren't neighbours or leave their sites."}, "notes": ["Two nearby atoms of unlike elements, from among Ir, Nb and Sn, were exchanged in a supercell of 60 atoms that repeats every 11.6 Å, and all atoms were relaxed in the fixed cell.", "Only the neutral defect was calculated, though in a crystal with a gap a charged one may cost less.", "The values leave out spin–orbit coupling.", "The remaining notes are on the crystal's structure and ground state.", "In an intermetallic compound, boride, carbide or silicide of a transition metal, the gap in r²SCAN can be too wide as well as too narrow."], "values": {"energy_to_exchange_two_nearby_atoms_eV": 2.62}, "structure": {"cell": {"a": 6.202}, "sites": [["Nb", "4a", 0, 0, 0], ["Ir", "4c", 0.25, 0.25, 0.25], ["Sn", "4b", 0.5, 0.5, 0.5]], "relaxed_in": "r²SCAN", "starting_structure": "a calculated one from the Alexandria database"}, "ground_state": {"method": "r²SCAN", "program": "dft", "energy_above_hull_meV_per_atom": 0, "magnetic_order": "none"}, "notes_on_the_results": {"notes": ["The cheapest pair is Nb–Sn (3.10 Å), whose exchange takes 2.62 eV.", "The mean distance to the atoms that were nearest to each site goes from 2.69 to 2.75 Å with Sn on Nb's site (4 Ir) and from 2.69 to 2.54 Å with Nb on Sn's site (4 Ir).", "The crystal's gap in r²SCAN is 0.87 eV, and the swap leaves no level deep in it, and no free electrons or holes. Its filled levels lie up to about 0.2 eV above the valence band.", "A learned potential (PET-OMat) gave DFT its first guess, and found no other low minimum by pushing the atoms around this pair, leaving aside any in which it goes back. Further pairs were relaxed only with that potential, which puts Ir–Nb (2.69 Å) and Ir–Sn (2.69 Å) higher, though it can misrank them."]}, "run_times": {"this_property": ["The learned potential PET-OMat, relaxations of a supercell with an antisite pair (60 atoms, 3 defect positions): 35 s on 16 vCPUs (AMD EPYC).", "r²SCAN relaxation in a fixed cell, 2 runs (60 atoms, 2×2×2 k-mesh): 47 s (4 steps) and 48 s (5 steps) on 16 vCPUs (AMD EPYC).", "r²SCAN single point, 3 runs (60 atoms): from 53 s (2×2×2 k-mesh, spin-polarised) to 90 s (32 k-points) on 16 vCPUs (AMD EPYC), summing to 3.5 min.", "r²SCAN single point, 2 runs (3 atoms): 4 s (160 k-points) and 9 s (640 k-points) on 4 vCPUs (Intel Xeon).", "Together these used 92 vCPU-minutes.", "Its runs, timed or not, include those on the perfect crystal."]}}